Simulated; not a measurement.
{"formula": "LaTc2C2", "space_group": "Fddd", "property": "relaxed structure and formation energy", "method": {"name": "r²SCAN", "program": "dft", "known_error": "On alloys and other crystals with few anions or none in our tests, it missed measured formation enthalpies by 0.05 eV per atom and volumes by 1.5% on average. Its competing phases and elements may have used any of our builds. Put on one zero, their energies agreed within 0.13 meV per atom in nine of ten, but about one magnetic run in fifty ended in another state."}, "notes": ["A learned potential took the relaxation's first steps, and DFT finished it. No distortion of lower symmetry was looked for, except any that an order of spins or orbitals brings, so the crystal may be unstable against one.", "The hull is built from a list of measured and predicted phases of these elements, in the same method. Most of those were relaxed by a learned potential and then loosely by DFT, which in a few left the potential's cell as it was.", "In our tests the cohesive energies of 22 transition metals missed by 0.4 eV per atom on average, and a compound carries its elements' errors in proportion.", "The density takes Tc's mass number as 98.", "The states at the Fermi level are averaged over about 0.1 eV.", "The formation energy is relative to double hcp La, hcp Tc and graphite.", "Our list of phases has no other structure of this formula, so none was compared.", "Technetium has no stable isotope, so this crystal is radioactive."], "values": {"formation_energy_eV_per_atom": -0.229, "energy_above_hull_meV_per_atom": 21, "cohesive_energy_eV_per_atom": 6.56, "band_gap_eV": 0.0, "states_at_fermi_level_per_eV_per_atom": 0.41, "unenhanced_sommerfeld_coefficient_mJ_per_K2_per_mol_of_atoms": 0.97, "density_g_per_cm3": 8.25, "volume_Å3_per_atom": 14.44, "magnetic_order": "none", "dimensions_of_bonding": 3, "is_polar": false, "nearest_neighbours_Å": {"Tc–C": 2.07, "La–C": 2.83}, "neighbours": {"La": "6 C (2 at 2.83 and 4 at 2.99 Å), 10 Tc (4 at 2.99, 2 at 3.49 and 4 at 3.59 Å) and 4 La at 3.69 Å [4 more C at 3.72 Å]", "Tc": "4 C (2 at 2.07 and 2 at 2.13 Å), 3 Tc (1 at 2.69 and 2 at 2.81 Å) and 5 La (2 at 2.99, 1 at 3.49 and 2 at 3.59 Å) [TcC₄ tetrahedron, angles 96 to 123°]", "C": "4 Tc (2 at 2.07 and 2 at 2.13 Å) and 3 La (1 at 2.83 and 2 at 2.99 Å)"}, "lowest_mixture_of_other_formulas": [{"formula": "La11Tc3C18", "space_group": "R-3", "share_of_atoms": 0.582, "formation_energy_eV_per_atom": -0.397, "structure_is_by_analogy": true}, {"formula": "Tc2C", "space_group": "P6_3/mmc", "share_of_atoms": 0.218, "formation_energy_eV_per_atom": -0.086, "structure_is_by_analogy": true}, {"formula": "Tc", "share_of_atoms": 0.2}], "energy_above_that_mixture_meV_per_atom": 21}, "structure": {"origin_choice": 2, "cell": {"a": 6.659, "b": 8.972, "c": 9.668}, "sites": [["La", "8a", 0.125, 0.125, 0.125], ["Tc", "16g", 0.125, 0.125, 0.4859], ["C", "16f", 0.125, 0.4405, 0.125]], "relaxed_in": "r²SCAN", "before_relaxation": {"source": "a calculated one, made by putting other elements into a structure from the Materials Project or the Crystallography Open Database and relaxing it with the learned potential PET-OMat", "space_group": "Fddd", "origin_choice": 2, "cell": {"a": 6.678, "b": 9.008, "c": 9.633}, "sites": [["La", "8a", 0.125, 0.125, 0.125], ["Tc", "16g", 0.125, 0.125, 0.4858], ["C", "16f", 0.125, 0.44, 0.125]]}}, "notes_on_the_results": {"notes": ["Through its 6 C, La shares edges with 4 La and 6 Tc, and corners with 4 La (La–C–La 157°) and 12 Tc. Through its 4 C, Tc shares edges with 3 La and 3 Tc, and corners with 6 La and 6 Tc (Tc–C–Tc 123 to 147°).", "The relaxed crystal is itself among the listed phases, one from OQMD.", "No lower state came from starting with parallel or opposed spins."]}, "run_times": {"relaxation_and_ground_state": ["The learned potential PET-MAD, first guess at the structure, which DFT may not use (10 atoms): 17 s on 4 vCPUs (AMD EPYC).", "r²SCAN single point, 8 runs (10 atoms): from 17 s (256 k-points, light settings) to 51 s (256 k-points, spin-polarised, light settings) on 4 vCPUs (Intel Xeon), summing to 4.7 min.", "r²SCAN single point, 3 runs (spin-polarised, light settings): from 10 s to 20 s (both of those: 20 atoms, 128 k-points) on 16 vCPUs (Intel Xeon), summing to 44 s.", "r²SCAN relaxation (10 atoms, 256 k-points, 6 steps): 11 s on 16 vCPUs (Intel Xeon).", "r²SCAN single point with band energies (10 atoms, 7×7×7 k-mesh, bands at 254 k-points): 8 s on 16 vCPUs (AMD EPYC).", "Together these used 37 vCPU-minutes."]}}